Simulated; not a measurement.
{"formula": "K2PaNp2Se6", "space_group": "C2/m", "property": "magnetic ground state among collinear orders", "method": {"name": "r²SCAN+rVV10", "program": "dft", "known_error": "On compounds of Ce, Yb and the actinides in our tests, it told rightly whether a magnet has a net moment or is an antiferromagnet in 29 of 41, and gave moments to 30 of 43 that have no magnetic order."}, "notes": ["The moments are spins alone, and a site's is that within a sphere whose radius is about 0.4 of its atom's shortest bond.", "A label such as Se1 counts that element's sites, in the structure's order.", "The values with spin–orbit coupling rest on a further run, with no atom moved and the spins started along c. All the others leave it out. A small change in an actinide's spin doesn't show that the coupling matters little.", "Few compounds of Pa have been made, so a missing competing phase is likelier than usual.", "A partly filled 5f shell has several states in r²SCAN, and a calculation can end in one that is up to 0.1 eV per atom above the lowest, with another gap and another ranking of the magnetic orders.", "The moments on protactinium and neptunium are the spins alone, without the orbital moment, which opposes the spin and is usually as large or larger. The real moments on protactinium and neptunium, and their order, may be quite different, or they may vanish.", "r²SCAN puts the filled 5f levels of protactinium and neptunium too high and the empty ones too low, so the real gap may be much wider than r²SCAN's.", "With spin–orbit coupling a gap in r²SCAN+rVV10 is usually too narrow, so it needn't be nearer the real one than the gap without."], "caution": "Some of these results are doubtful; see the notes after them.", "structure": {"cell": {"a": 7.385, "b": 12.727, "c": 8.011, "beta": 107.98}, "sites": [["K", "4g", 0, 0.1688, 0], ["Pa", "2c", 0, 0, 0.5], ["Np", "4h", 0, 0.3341, 0.5], ["Se", "4i", 0.2547, 0, 0.2925], ["Se", "8j", 0.2323, 0.1636, 0.7069]], "relaxed_in": "r²SCAN+rVV10", "starting_structure": "a calculated one from the Alexandria database"}, "values": {"magnetic_order": "antiferromagnetic", "kind_of_order_is_decided_in_this_method": true, "net_moment_μB_per_formula_unit": 0.0, "site_moments_μB": {"Pa": [0.96, -0.96], "Np": [3.7, -3.7], "Se1": [0.05, -0.05, 0.01, -0.01], "Se2": [0.05, -0.05, 0.0]}, "with_spin_orbit": {"sizes_of_spin_moments_μB": {"Pa": 0.87, "Np": 3.55}, "net_spin_moment_μB_per_formula_unit": 0.93}, "without_it_on_the_same_k_points": {"sizes_of_spin_moments_μB": {"Pa": 0.96, "Np": 3.7}, "net_spin_moment_μB_per_formula_unit": 0.0}}, "ground_state": {"method": "r²SCAN+rVV10", "program": "dft", "energy_above_hull_meV_per_atom": 23}, "notes_on_the_results": {"notes": ["By their coarse meshes of k-points, the list's energies can be several meV off.", "Spins are parallel out to 4.22 Å, and opposed in half of the Np–Pa pairs at 4.25 Å and in half of the Np–Np pairs at 4.27 Å. The spins form (1 1 −1) layers 1.9 Å apart, three up and three down.", "This is the lowest state found from 15 collinear starts. The list's distances and energies, per Pa or Np atom, are from rougher runs with fewer k-points, on the structure relaxed from parallel spins. With the two compared states relaxed and with the full k-points, this state lies 7.9 meV per Pa or Np atom below parallel spins. The list leaves out further states, from +0.1 up.", "The ground state's band edges weren't searched for again with spin–orbit coupling, so its gap with that may be too wide."]}}